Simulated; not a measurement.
{"formula": "CuTa2O6", "space_group": "P4_2/mnm", "property": "lattice thermal conductivity", "of": {"temperature_K": 300}, "method": {"name": "harmonic phonons by finite displacements in r²SCAN", "program": "Our DFT code for the forces and phonopy 4.13 for the interpolation, with our own scripts for the force constants and sums", "known_error": "In our tests of r²SCAN, 11 of 136 crystals with a measured structure had an imaginary mode, and in 7 crystals whose lowest mode was at 20i to 73i cm⁻¹, VASP's lay within 9 cm⁻¹ of it."}, "notes": ["Its magnetic state has less symmetry than its space group, as has any distortion that comes with it, which can split modes, and where it makes two kinds of one named point, the softer is listed.", "The values leave out spin–orbit coupling.", "The remaining notes are on the crystal's structure and ground state.", "A real form can lie above another if it is made at high pressure or temperature. DFT can also misrank two forms, as r²SCAN puts rutile above anatase, and hcp Co above bcc.", "r²SCAN can choose the wrong magnetic order, or give one to a crystal that really has none."], "caution": "The crystal's structure or ground state is in some doubt; see the notes after the results.", "values": {"conductivity_W_per_m_K": null}, "structure": {"cell": {"a": 4.696, "c": 9.267}, "sites": [["Cu", "2a", 0, 0, 0], ["Ta", "4e", 0, 0, 0.3316], ["O", "4f", 0.3054, 0.3054, 0], ["O", "8j", 0.2952, 0.2952, 0.3212]], "relaxed_in": "r²SCAN", "starting_structure": "a calculated one from the Materials Project"}, "ground_state": {"method": "r²SCAN", "program": "our DFT code", "energy_above_hull_meV_per_atom": 43, "magnetic_order": "antiferromagnetic"}, "notes_on_the_results": {"notes": ["No conductivity was calculated, since the Boltzmann equation needs every phonon to be real.", "There are imaginary modes at 8 of the 8 wavevectors that were calculated. The lowest calculated mode is 256i cm⁻¹ at A. It has 99% of its kinetic energy on O. O moves furthest. So the crystal, as calculated, would distort at 0 K.", "The remaining notes are on the crystal's structure and ground state.", "Another structure of this formula, one from OQMD in space group Pmmm, lies 41 meV per atom below the crystal.", "Without a U, the gap in r²SCAN of a compound with moments on an open d shell can be several times too narrow."]}, "run_times": {"this_property": ["Our DFT code, r²SCAN single point, 132 runs (spin-polarised): from 67 s (36 atoms, 192 k-points) to 17 min (72 atoms, 96 k-points) on 16 vCPUs, summing to 6.9 h.", "Our DFT code, PBEsol+U single point, 2 runs (36 atoms, 24 k-points, spin-polarised): 29 to 36 s each on 4 vCPUs (AMD EPYC).", "Our DFT code, PBEsol+U single point (36 atoms, 90 k-points, spin-polarised): 22 s on 16 vCPUs (AMD EPYC).", "Our DFT code, PBEsol+U search for the lowest filling of the orbitals (36 atoms, 12 k-points, spin-polarised, light settings): 3.6 min on 4 vCPUs (AMD EPYC).", "Our DFT code, PBEsol+U relaxation (36 atoms, 24 k-points, spin-polarised, 5 steps): 22 s on 16 vCPUs (AMD EPYC).", "Our DFT code, PBEsol+U single point with band energies, 2 runs (36 atoms, 90 k-points, spin-polarised): 39 s (bands at 14 k-points) and 45 s (bands at 53 k-points) on 16 vCPUs (AMD EPYC).", "Our DFT code, PBEsol+U DFPT permittivity and Born charges with their ground state (36 atoms, 60 k-points, 240-point k-mesh for the field's response in a reduced basis, spin-polarised): 9.5 min on 32 vCPUs (AMD EPYC).", "phonopy, phonon spectrum and thermal properties from given force constants (18 atoms): 5 s on 4 vCPUs (AMD EPYC).", "phonopy, phonon density of states from given force constants (18 atoms): 3 s on 4 vCPUs (AMD EPYC).", "Together these used 116 vCPU-hours."]}}